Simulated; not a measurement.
{"material": "Er on AlN(0001)", "family": "contacts to nitride semiconductors", "design": {"semiconductor": "AlN", "face": "(0001)", "contact": "Er"}, "name": "Er on AlN(0001)", "semiconductor": "AlN", "semiconductor_face": "(0001)", "contact": "Er", "contact_structure": "hcp", "contact_space_group": "P6_3/mmc", "spin": "none, so any magnetic order is left out", "terminating_element": null, "segregated_element": null, "method": "Periodic cells of alternating semiconductor and contact, each with two interfaces and its own orientation of the contact, which takes the strain. The learned potential PET-MAD chose each cell's endings and arrangement. Our DFT code then relaxed all but the semiconductor's middle in r²SCAN (PAW, 480 eV). That build's own runs of the bulk crystals set its energies and levels against tables of the crystals' lattices, energies of formation and HSE06 band edges. Those tables and the comparison with measurements were made beforehand, with older builds of our DFT code. A barrier joins r²SCAN's Fermi level to the bulk's HSE06 band edges through the electrostatic potential in that middle, with spin–orbit coupling in the valence edge. It is the named face's, and the interface energy is the mean of that face's and the opposite one's. The interface energy is against the bulk semiconductor and the strained contact, whose strain energy is r²SCAN's, at the chemical potentials given, which are in the middle of any range that is left free, and against the pure element for any added atoms. What any stress in that crystal adds to their difference is taken out. The comparison with measurements doesn't test that strain energy. The interface energy with no reservoir has each cell at the potentials that favour it least, of those that the two crystals allow. A relaxation has settled once its forces are under 0.12 eV/Å and the next step promises under 0.03 eV, or once they are under 0.35 eV/Å and two steps have gained under 0.03 eV.", "check_against_measurements": {"summary": "This method failed its comparison with measurements on such contacts. Against published electron barriers of 13 contacts on GaN and AlN, it was 1.16 eV off (root mean square), though studies of n-type and p-type layers differ by more than that among themselves. Within one study, the difference between two contacts was 1.00 eV off, which is worse than the 0.42 eV of predicting none. AlGaN₂, BN, most compounds and interface energies are unchecked. That comparison came before the search was made to favour stoichiometric faces, and a rerun of most of its cases was still worse than predicting none. The calculated gaps of GaN and AlN are 3.15 and 5.61 eV, against a measured 3.43 (Liu et al., MRS Proceedings) and 6.02 (Physical Review B 82, 075208, 2010). So these values are this method's, and aren't known to be a real contact's.", "properties": {}}, "notes": ["with one cell, the barrier is that of the arrangement found, and another search could give a different one", "on this polar face the barrier is rough, as the potential's slope in the semiconductor's middle is followed in a straight line to the face", "the 4f electrons of Er are held in the core, as for a trivalent atom", "every interface is clean and at 0 K; the search lets the outer 3 to 4 Å of each crystal mix, which for a reactive metal can take up most or all of the contact, as that may be only 11 Å thick", "the search is short and can miss the lowest arrangement, and the barriers have no image lowering or band bending", "the k-mesh is shifted to leave out the zone's centre, so states at a band's very edge aren't sampled; a negative barrier means that the Fermi level lies in the band, and its size is rough", "VASP supplied the band edges' small steps from the k-mesh to the true extrema, and the spin–orbit shift", "the learned potential was given Y in place of Er", "in choosing the cells, any more or less N than a stoichiometric face has was priced at whichever end of the semiconductor's range of chemical potentials favours it least", "the search could add or remove outer atoms, so the element that meets the contact needn't be the one that usually ends this face"], "caution": "Some of these results are doubtful; see the notes after them.", "electron_barrier_eV": 1.5, "hole_barrier_eV": 4.11, "hse06_band_gap_eV": 5.61, "interface_energy_J_per_m2": 0.06, "interface_energy_with_no_reservoir_J_per_m2": 1.23, "values_are": "means over the cells", "cells_without_a_result": 0, "barrier_standard_error_eV": 0.27, "barrier_standard_error_is": "from the 0.27 eV by which such a contact's cells usually scatter", "chemical_potentials_against_the_elements_eV": {"Al": -1.63, "N": -1.63, "Er": 0.0}, "cells": [{"contact_face": "(0001)", "contact_strains_percent": [0.1, 0.1], "area_angstrom2": 33.4, "formula": "Al36Er15N39", "electron_barrier_eV": 1.5, "hole_barrier_eV": 4.11, "interface_energy_J_per_m2": 0.06, "rough_electron_barrier_at_the_opposite_face_eV": 1.92, "k_mesh": [6, 6, 1], "largest_force_eV_per_angstrom": 0.072, "relaxation_settled": true, "thickest_mixed_layer_angstrom": 0.0, "contact_atoms": 15, "contact_atoms_over_3.6_angstrom_from_the_semiconductors": 9, "structure_from_the_learned_potential": {"lattice_angstrom": [[6.212, 0.0, 0.0], [-3.106, 5.38, 0.0], [1.579, -0.89, 37.487]], "species": ["Er", "Er", "Er", "Er", "Er", "Er", "N", "N", "N", "N", "Al", "Al", "Al", "Al", "N", "N", "N", "N", "Al", "Al", "Al", "Al", "N", "N", "N", "N", "Al", "Al", "Al", "Al", "N", "N", "N", "N", "Al", "Al", "Al", "Al", "N", "N", "N", "N", "Al", "Al", "Al", "Al", "N", "N", "N", "N", "Al", "Al", "Al", "Al", "N", "N", "N", "N", "Al", "Al", "Al", "Al", "N", "N", "N", "N", "Al", "Al", "Al", "Al", "N", "N", "N", "Al", "N", "Al", "Al", "Al", "N", "N", "N", "Er", "Er", "Er", "Er", "Er", "Er", "Er", "Er", "Er"], "cartesian_positions_angstrom": [[-2.042, 3.558, -15.259], [1.026, 1.841, -15.259], [0.979, 5.358, -15.262], [3.087, 5.378, -12.516], [3.091, 1.789, -12.406], [-0.014, 3.58, -12.149], [-1.551, 2.685, -10.38], [3.101, -0.005, -10.38], [1.552, 2.691, -10.379], [-0.002, -0.002, -10.279], [-1.573, 4.488, -9.669], [0.002, 1.774, -9.667], [1.566, 4.492, -9.668], [3.106, 1.789, -9.623], [0.0, 1.797, -7.791], [-1.55, 4.479, -7.793], [1.547, 4.479, -7.792], [3.106, 1.792, -7.77], [-0.001, -0.001, -7.174], [1.546, 2.693, -7.158], [-0.001, 5.371, -7.159], [-1.547, 2.692, -7.159], [-0.001, -0.001, -5.29], [-1.553, 2.689, -5.282], [3.105, -0.001, -5.282], [1.552, 2.689, -5.282], [1.553, 4.483, -4.669], [3.105, 1.792, -4.669], [-1.555, 4.483, -4.669], [-0.0, 1.791, -4.669], [1.553, 4.483, -2.781], [3.106, 1.793, -2.781], [-1.553, 4.483, -2.781], [0.0, 1.793, -2.781], [0.0, 0.0, -2.193], [-1.553, 2.69, -2.193], [3.106, 0.0, -2.193], [1.553, 2.69, -2.193], [0.0, 0.0, -0.294], [-1.553, 2.69, -0.294], [3.106, 0.0, -0.294], [1.553, 2.69, -0.294], [1.553, 4.483, 0.294], [3.106, 1.793, 0.294], [-1.553, 4.483, 0.294], [0.0, 1.793, 0.294], [1.553, 4.483, 2.193], [3.106, 1.793, 2.193], [-1.553, 4.483, 2.193], [0.0, 1.793, 2.193], [0.0, 0.0, 2.781], [-1.553, 2.69, 2.781], [3.106, 0.0, 2.781], [1.553, 2.69, 2.781], [0.004, -0.011, 4.707], [-1.545, 2.699, 4.708], [3.094, 0.002, 4.707], [1.553, 2.69, 4.669], [1.544, 4.471, 5.243], [3.1, 1.808, 5.243], [-1.553, 4.483, 5.288], [0.016, 1.792, 5.243], [0.036, 1.776, 7.14], [1.521, 4.464, 7.14], [3.106, 1.833, 7.14], [-1.551, 4.484, 7.33], [4.697, 2.606, 7.709], [3.161, 0.076, 7.71], [6.122, 0.011, 7.71], [1.554, 2.691, 7.802], [-1.428, 2.646, 9.624], [3.084, 0.129, 9.625], [3.008, 5.296, 9.624], [-1.552, 4.483, 9.521], [1.553, 2.691, 9.721], [3.183, 1.943, 10.354], [0.091, 1.654, 10.354], [1.389, 4.476, 10.356], [3.529, 2.534, 12.166], [0.428, 1.06, 12.167], [0.704, 4.482, 12.168], [-1.553, 4.487, 12.702], [1.554, 2.693, 13.162], [4.66, 0.9, 13.174], [2.591, 0.871, 16.425], [-0.517, 2.712, 16.428], [2.63, 4.483, 16.424], [1.568, 2.692, 19.286], [-1.538, 4.486, 19.321], [4.674, 0.899, 19.293]]}, "structure_relaxed_in_r2scan": {"lattice_angstrom": [[6.212, 0.0, 0.0], [-3.106, 5.38, 0.0], [1.574, -0.871, 37.008]], "species": ["Er", "Er", "Er", "Er", "Er", "Er", "N", "N", "N", "N", "Al", "Al", "Al", "Al", "N", "N", "N", "N", "Al", "Al", "Al", "Al", "N", "N", "N", "N", "Al", "Al", "Al", "Al", "N", "N", "N", "N", "Al", "Al", "Al", "Al", "N", "N", "N", "N", "Al", "Al", "Al", "Al", "N", "N", "N", "N", "Al", "Al", "Al", "Al", "N", "N", "N", "N", "Al", "Al", "Al", "Al", "N", "N", "N", "N", "Al", "Al", "Al", "Al", "N", "N", "N", "Al", "N", "Al", "Al", "Al", "N", "N", "N", "Er", "Er", "Er", "Er", "Er", "Er", "Er", "Er", "Er"], "cartesian_positions_angstrom": [[-2.044, 3.555, -15.126], [1.032, 1.831, -15.126], [0.986, 5.355, -15.129], [3.099, 5.379, -12.464], [3.097, 1.792, -12.366], [-0.007, 3.583, -12.155], [-1.553, 2.685, -10.32], [3.101, 0.003, -10.321], [1.558, 2.692, -10.32], [-0.001, 0.0, -10.232], [-1.565, 4.487, -9.669], [0.003, 1.781, -9.668], [1.561, 4.491, -9.669], [3.106, 1.793, -9.602], [0.001, 1.796, -7.76], [-1.551, 4.48, -7.761], [1.55, 4.483, -7.761], [3.106, 1.793, -7.733], [-0.0, -0.0, -7.181], [1.546, 2.695, -7.168], [-0.001, 5.371, -7.167], [-1.545, 2.694, -7.167], [-0.0, -0.0, -5.274], [-1.552, 2.69, -5.269], [3.106, -0.001, -5.269], [1.553, 2.69, -5.27], [1.554, 4.483, -4.682], [3.106, 1.793, -4.682], [-1.554, 4.483, -4.682], [0.0, 1.792, -4.682], [1.553, 4.483, -2.781], [3.106, 1.793, -2.781], [-1.553, 4.483, -2.781], [0.0, 1.793, -2.781], [0.0, 0.0, -2.193], [-1.553, 2.69, -2.193], [3.106, 0.0, -2.193], [1.553, 2.69, -2.193], [0.0, 0.0, -0.294], [-1.553, 2.69, -0.294], [3.106, 0.0, -0.294], [1.553, 2.69, -0.294], [1.553, 4.483, 0.294], [3.106, 1.793, 0.294], [-1.553, 4.483, 0.294], [0.0, 1.793, 0.294], [1.553, 4.483, 2.193], [3.106, 1.793, 2.193], [-1.553, 4.483, 2.193], [0.0, 1.793, 2.193], [0.0, 0.0, 2.781], [-1.553, 2.69, 2.781], [3.106, 0.0, 2.781], [1.553, 2.69, 2.781], [0.002, -0.01, 4.69], [-1.545, 2.696, 4.689], [3.097, 0.004, 4.689], [1.553, 2.69, 4.664], [1.543, 4.473, 5.259], [3.103, 1.807, 5.259], [-1.552, 4.483, 5.299], [0.014, 1.789, 5.258], [0.03, 1.772, 7.144], [1.521, 4.468, 7.144], [3.109, 1.83, 7.146], [-1.553, 4.483, 7.251], [4.698, 2.632, 7.74], [3.136, 0.062, 7.74], [6.143, -0.005, 7.74], [1.553, 2.69, 7.821], [-1.427, 2.651, 9.63], [3.076, 0.129, 9.63], [3.01, 5.29, 9.63], [-1.553, 4.483, 9.748], [1.554, 2.69, 9.726], [3.184, 1.949, 10.388], [0.097, 1.648, 10.388], [1.379, 4.472, 10.387], [3.541, 2.55, 12.174], [0.44, 1.037, 12.174], [0.68, 4.48, 12.174], [-1.551, 4.483, 12.889], [1.554, 2.69, 13.163], [4.661, 0.896, 13.182], [2.593, 0.896, 16.361], [-0.518, 2.747, 16.361], [2.641, 4.516, 16.361], [1.566, 2.712, 19.116], [-1.538, 4.506, 19.152], [4.671, 0.92, 19.121]]}}], "notes_on_the_results": {"notes": ["in cell 1 the two interfaces together hold much more N than the semiconductor's formula gives, as the search could add and remove atoms; a real contact with less N to draw on could have another barrier", "a thin film of so reactive a metal may not keep the strain whose energy is taken out of the interface energy, and that strain energy is worth under 0.01 J/m², or under 1% of a typical 1 J/m²", "the search could add or remove atoms at the chemical potentials given, as if from a reservoir, and the interface energy includes what that gained; had the two crystals been their only source, with pure elements left over, the same cells would give 1.23 J/m², or less if those elements reacted in turn", "the learned potential has this contact's own cell up to 4% from r²SCAN's, so its choice of cells is less sure", "the bulk lattices, and any relaxation that isn't's, with its printed forces, are from older builds, which hold a lanthanide's 4f shell in the core by other PAW files: pslibrary's, with an added f projector"]}, "run_times": ["structure search with the learned potential PET-MAD (90 atoms): 489 s on 16 vCPUs (Intel Xeon).", "r²SCAN relaxation in our DFT code (90 atoms): 367 s on 16 vCPUs (Intel Xeon).", "r²SCAN single point of a contact's cell in our DFT code (90 atoms): 81 s on 16 vCPUs (Intel Xeon).", "r²SCAN single point of the bulk semiconductor in our DFT code (4 atoms): 5 s on 16 vCPUs (Intel Xeon).", "r²SCAN single points of the bulk references in our DFT code (4 atoms): 5 s on 8 vCPUs (AMD EPYC).", "r²SCAN single points of the bulk references in our DFT code, 3 runs (1 to 2 atoms): 4 to 7 s each on 16 vCPUs (AMD EPYC, Intel Xeon).", "r²SCAN relaxation of the bulk contact, strained and unstrained, in our DFT code (2 atoms): 33 s on 4 vCPUs (Intel Xeon)."]}